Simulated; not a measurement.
{"formula": "AgAsF6", "space_group": "R-3", "property": "lattice thermal conductivity", "of": {"temperature_K": 600}, "method": {"name": "the phonons' Boltzmann equation with three-phonon, four-phonon and isotope scattering, and wave-like tunnelling between branches, on forces from r²SCAN", "program": "The DFT code, phono3py 4.13 and FourPhonon 1.3, with our own scripts for the force constants", "known_error": "In our tests near 300 K, some in PBEsol, crystals that were too anharmonic for this method or had imaginary modes came out at 0.3 to 4 times the measured value."}, "notes": ["The crystal is taken as perfectly ordered, and any mixing of its elements on one kind of site, as in a solid solution, would usually lower the conductivity, and greatly if their masses differ widely.", "Wavevectors q are in the reciprocal axes of the conventional cell.", "The remaining notes are on the crystal's structure and ground state.", "r²SCAN puts Cu's and Ag's filled d levels too high, so such a compound's gap is typically 1 to 2 eV too narrow, and can close."], "caution": "Some of these results are doubtful; see the notes after them.", "structure": {"cell": {"a": 5.17, "c": 14.512}, "sites": [["Ag", "3a", 0, 0, 0], ["As", "3b", 0, 0, 0.5], ["F", "18f", 0.0377, 0.292, 0.4306]], "relaxed_in": "r²SCAN", "starting_structure": "a calculated one from the Alexandria database"}, "values": {"conductivity_W_per_m_K": null}, "ground_state": {"method": "r²SCAN", "program": "dft", "energy_above_hull_meV_per_atom": 0, "magnetic_order": "none"}, "notes_on_the_results": {"notes": ["The conductivity isn't settled, since at 600 K the calculated widths of its phonons are on average 56.0% of their frequencies, counting none as over 100%, and we trust this perturbation theory only up to 8%. Without four-phonon scattering, whose calculated rates are unsure once they are so high, the mean width would be 18.1%. The fitted force constants give no imaginary phonon.", "The solution itself came to 1.74 W/(m K), as a mean over directions. That and the figures below may be far off, and count as no values. In our tests, crystals that were too anharmonic mostly came out at 0.4 to 0.9 times their measured conductivities, but CuI at 4 times. The force constants were fitted to the forces in 170 randomly displaced supercells, with Born charges found by perturbation theory with r²SCAN.", "The conductivity is the same in every direction, to within 0.1%.", "The heat capacity is 2.77 MJ/(m³ K). In displacements as large as classical thermal motion's, the cubic forces are 22% of the harmonic ones. The strongest bonds set that figure, which says little of a loosely held atom. Over all the modes, most of which carry little heat, the phonons' widths are on average 56.0% of their frequencies, and would be 18.1% without four-phonon scattering. Four-phonon collisions make 75% of the scattering of those that carry the heat.", "Half of the heat is carried by phonons below 32 cm⁻¹, and nine tenths below 395, in a spectrum that reaches 728 and whose widest gap runs from 402 to 548. Half is carried by free paths of over 0.18 nm, in modes that hold 2.3% of the heat capacity. Half is carried by phonons that are faster than 1.4 km/s, and half by those that live longer than 0.23 ps. These medians follow whichever modes still carry the heat, so more scattering can raise them.", "By frequency, in steps of 100 cm⁻¹ from zero, the shares of the heat are 65, 3, 4, 20, 0, 2 and 4%, with 2% above 700. By branch, counted from the lowest at each wavevector, the first 6 carry 28, 19, 8, 4, 3 and 2%, and the other 18 together 36%.", "These are the 8 modes with the largest shares of the heat on this mesh of 1,089 wavevectors, each with its number of equivalent wavevectors, its frequency, speed and lifetime, and their joint share: branch 1 at q = (1/11, 0, 0), ×6, 6 cm⁻¹, 2.0 km/s, 2.4 ps, 10.4%; branch 2 at q = (1/11, 0, 0), ×6, 12 cm⁻¹, 2.6 km/s, 0.56 ps, 3.9%; branch 1 at q = (1/11, 0, 1/3), ×6, 10 cm⁻¹, 1.5 km/s, 1.0 ps, 2.4%; branch 1 at q = (1/11, 1/11, 0), ×6, 11 cm⁻¹, 2.1 km/s, 0.61 ps, 2.2%; branch 1 at q = (1/11, 1/11, 1/3), ×6, 19 cm⁻¹, 2.2 km/s, 0.54 ps, 2.1%; branch 2 at q = (1/11, 0, 1/3), ×6, 18 cm⁻¹, 2.5 km/s, 0.29 ps, 1.8%; branch 2 at q = (0, 1/11, 1/3), ×6, 14 cm⁻¹, 1.8 km/s, 0.52 ps, 1.7%; branch 1 at q = (0, 1/11, 1/3), ×6, 7 cm⁻¹, 1.2 km/s, 1.1 ps, 1.5%. The modes nearest Γ also stand for the longer waves that the mesh misses, so their shares, and those of the lowest frequencies, depend on the mesh. The four-phonon rates are sampled at random, so the lifetime and share of a mode that is scattered mostly that way can be far off.", "It would be 17% higher without four-phonon scattering, the same with one isotope of each element, and the same by relaxation times. Tunnelling between modes gives 98% of it, or 1.7 W/(m K), which is left out of the shares of the heat above. In grains of 100 nm, whose walls scatter every phonon, it is 1.74 W/(m K), or 100% as much. That includes 1.7 W/(m K) of tunnelling, which was calculated again with the walls' scattering added to the modes' widths. Of the heat in those grains, tunnelling aside, half is carried below 32 cm⁻¹ and nine tenths below 396, and the lowest three branches carry 54%. Tunnelling isn't calculated again for the mean values without four-phonon scattering and with one isotope of each element, but is held at 1.7 W/(m K).", "By the fitted force constants, the lowest optical mode at Γ is 77 cm⁻¹, with 100% of its kinetic energy on F; and the lowest mode of the waves that double the cell, at q = (0, 1/2, 1), is 18 cm⁻¹, moving the atoms mostly perpendicular to c, with 45% of its kinetic energy on Ag, 32% on F and 23% on As. Under 40 cm⁻¹ the fit can be off by tens of cm⁻¹, and can hide a weak instability. A mode can be low because its atoms are heavy, so these shares needn't show which atom is held most loosely.", "At 600 K its phonons are strongly damped. Heat then also shifts their frequencies, which is left out, and can change the value by a third or more.", "In its harmonic spectrum, by frozen waves, a mode at Γ or on the zone's boundary is too soft, beside the calculation's noise, to be sure of its frequency or that it's real."]}, "run_times": {"this_property": ["Drawing of randomly displaced supercells: 1 s on 4 vCPUs (Intel Xeon).", "r²SCAN single point, 174 runs: from 7 s (24 atoms, 9 k-points) to 30 s (40 atoms, 9 k-points) on 4 vCPUs, summing to 46 min.", "r²SCAN DFPT permittivity and Born charges with their ground state (8 atoms, 162 k-points, further k-points of its own for the field's response): 12 s on 16 vCPUs (AMD EPYC).", "phono3py and FourPhonon, phonon Boltzmann transport with three-phonon scattering and randomly sampled four-phonon processes, after a fit of force constants to given forces (8 atoms, 1,089 three-phonon q-points): 2.4 min on 16 vCPUs (Intel Xeon).", "Together these used 3.8 vCPU-hours."]}}